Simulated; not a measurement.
{"formula": "AcIrAsO", "space_group": "P4/nmm", "property": "orbital make-up of the electronic states", "method": {"name": "r²SCAN, with Löwdin's projections of the states", "program": "our DFT code", "known_error": "In our tests on 61 crystals, our DFT code and VASP agreed within 0.05 eV on a centre and 1 point on a share nine times in ten, but another choice of orbitals often changes a share by 10 to 60% of itself, and typically moves a centre by 0.1 eV, or by 0.3 for an early metal's d and 0.7 for a metal's p."}, "notes": ["Our DFT code projects the states on free atoms' orbitals, made orthogonal by Löwdin's method, and our own script averages over energy, so counts and shares are approximate.", "A shell's centre is the mean energy of the middle 80% of its filled states, over all its element's atoms, and its marks are the means around their 10% and 90% points. Its count includes its share of the bonds, so a formally empty shell has one too.", "What a shell has below the lowest energy that is counted, as in the 2s bands of N, O and F, is left out, so its count can be short.", "Energies are from the Fermi level, and states are counted down to −12 eV, or −17 for As 4s. A shell may have gaps between its marks, so its centre is a mean and needn't be a level. Weight in a distant band can pull a mark far out, and the centre too.", "Densities of states are of both spins, and are converged to about 5%, except beside narrow peaks and in dips. Those at the Fermi level are averaged over about 0.1 eV, so beside a steep edge they take in its tail.", "The rest of the states lies in shells that aren't named, such as most elements' outer s, or in no orbital, as between the atoms. Most metals' empty p shells aren't projected on, so their neighbours' counts and shares take in part of that weight.", "The d shell of Ac is wide enough to take in part of the neighbours' states, so its weight in the filled states and at the Fermi level can be too high.", "The f shell of Ac is empty in the free atom, so its count is mixed in from other states, and its weight in the filled states and at the Fermi level depends much on the projection.", "These states are calculated without spin–orbit coupling, which would split Ir 5d."], "structure": {"origin_choice": 2, "cell": {"a": 4.141, "c": 9.047}, "sites": [["Ac", "2c", 0.25, 0.25, 0.3546], ["Ir", "2a", 0.75, 0.25, 0], ["As", "2c", 0.25, 0.25, 0.85], ["O", "2b", 0.75, 0.25, 0.5]], "relaxed_in": "r²SCAN", "starting_structure": "a calculated one from the Alexandria database"}, "values": {"filled_shells": {"Ac 6d": {"electrons_per_atom": 1.3, "centre_eV": -4.38, "lower_mark_eV": -5.8, "upper_mark_eV": -1.7}, "Ac 5f": {"electrons_per_atom": 0.4, "centre_eV": -3.82, "lower_mark_eV": -5.5, "upper_mark_eV": -1.4}, "Ir 5d": {"electrons_per_atom": 7.8, "centre_eV": -3.75, "lower_mark_eV": -6.1, "upper_mark_eV": -1.9}, "As 4s": {"electrons_per_atom": 1.6, "centre_eV": -12.52, "lower_mark_eV": -13.8, "upper_mark_eV": -7.1}, "As 4p": {"electrons_per_atom": 3.4, "centre_eV": -4.94, "lower_mark_eV": -6.9, "upper_mark_eV": -1.7}, "O 2p": {"electrons_per_atom": 4.6, "centre_eV": -4.19, "lower_mark_eV": -5.1, "upper_mark_eV": -3.4}}, "states_at_the_fermi_level_per_eV_per_atom": 0.3, "mean_states_per_eV_per_atom_in_ranges_from_the_fermi_level": {"−1.5 to 0 eV": 0.17, "−0.3 to 0 eV": 0.25, "0 to 0.3 eV": 0.52, "0 to 1.5 eV": 0.47}, "shares_at_the_fermi_level_percent": {"Ir 5d": 34, "As 4p": 28, "Ac 6d": 14, "Ac 5f": 7, "O 2p": 3, "As 4s": 1, "the rest": 13}, "states_at_the_fermi_level_per_eV_per_atom_of_its_element": {"Ac 6d": 0.17, "Ac 5f": 0.078, "Ir 5d": 0.4, "As 4s": 0.01, "As 4p": 0.34, "O 2p": 0.037}}, "ground_state": {"method": "r²SCAN", "program": "our DFT code", "energy_above_hull_meV_per_atom": 0, "magnetic_order": "none"}, "notes_on_the_results": {"notes": ["Within 1.5 eV of the Fermi level the density of states, per eV and atom and averaged over about 0.1 eV, is highest (0.75) at +0.45 eV. It stays above half of that from +0.08 to +1.13 eV. Within 1.5 eV of the Fermi level it is lowest (0.12) at −1.00 eV."]}, "run_times": {"this_property": ["Our DFT code, r²SCAN single point with density of states (8 atoms, 324 k-points, 2,048-point k-mesh for the density of states): 26 s on 16 vCPUs (Intel Xeon)."]}}